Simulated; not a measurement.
{"formula": "BaCa2Al9", "space_group": "R-3m", "property": "Bader charges", "method": {"name": "r²SCAN, with Bader's analysis of the density", "program": "our DFT code", "known_error": "In our tests on over 100 crystals, our DFT code's and VASP's mean charges of an element differed by 0.01 e in the median, and by about 0.3 e at most, in perchlorates, where our DFT code's match a calculation with all the electrons."}, "notes": ["Sites are numbered by element in the order of the structure's list, and are given only where an element's atoms differ by 0.05 e or more.", "A Bader charge is not an oxidation state: in a salt it's usually smaller, and in an alloy it also counts how the atoms share the space.", "Our own script averages the atoms' charges, and gives any maximum of the density on a bond between two like atoms of a non-metal or metalloid to those atoms.", "Electrons between the atoms, as in an electride, count as an atom's unless the density has a maximum there."], "structure": {"cell": {"a": 5.769, "c": 26.679}, "sites": [["Ba", "3a", 0, 0, 0], ["Ca", "6c", 0, 0, 0.1422], ["Al", "3b", 0, 0, 0.5], ["Al", "6c", 0, 0, 0.3358], ["Al", "18h", 0.1629, 0.8371, 0.2498]], "relaxed_in": "r²SCAN", "starting_structure": "a calculated one from the Alexandria database"}, "values": {"mean_charges_e": {"Ba": 1.02, "Ca": 1.28, "Al": -0.4}, "charges_of_unlike_sites_e": {"Al1": -0.52, "Al2": -0.34, "Al3": -0.4}, "mean_basin_volumes_Å3": {"Ba": 25.5, "Ca": 14.8, "Al": 22.3}}, "ground_state": {"method": "r²SCAN", "program": "our DFT code", "energy_above_hull_meV_per_atom": 41, "magnetic_order": "none"}, "run_times": {"this_property": ["Our DFT code, r²SCAN single point with Bader charges (12 atoms, 392 k-points): 25 s on 4 vCPUs (AMD EPYC)."]}}